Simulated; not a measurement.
{"material": "Ru(0001) on ZrO₂(111) (baddeleyite structure)", "family": "metal films on oxides and halides", "design": {"metal": "Ru(0001)", "substrate": "ZrO2(111)"}, "interface": "Ru(0001) on ZrO₂(111) (baddeleyite structure)", "metal_structure": "hcp", "model": "A clean film on a clean face, at 0 K. It is strained to a common cell with at least six of its atoms to a layer, and never to a smaller one or a multiple of that, even where the two lattices match, so it usually meets the face at many different sites. The work of adhesion is the work to part them, or twice the metal's surface energy if that is less. The contact angle follows from it by the Young–Dupré equation.", "method": "r²SCAN+rVV10 with PAW at 450 eV, in the DFT code. The learned potential PET-MAD searched for the face's reconstruction and the film's placing, and DFT relaxed the lowest that it found, with the ceramic's lower half held and the film's outer layers rigid. There is no dipole correction. Each material's crystal and surface energy, and an insulator's band edges, were calculated once beforehand, and aren't among this design's timed runs.", "check_against_measurements": {"summary": "The work of adhesion was compared with published wetting, mostly read at second hand (Harding 1970, Ogino 1973, Li 1992, Gladkikh 2015, and others). Nearly all is of liquid drops, whose works were divided by 0.78, the median ratio of the liquids' measured tensions to the calculated surface energies. On 46 pairs, changes were 0.73 J/m² off, against 0.84 for predicting none, but changes of substrate alone were no better than predicting none, and Fe, Co and Ni on silica came out about 1 J/m² too low. So the least change is supported only for a change of metal. A single contact angle, fitted to all pairs, does better, at 0.60. Pairs that reacted in the laboratory were left out, though some are allowed here, such as Ti on MgO. The angle was not scored, and the height and the barrier are unchecked. Three pairs that were found later, on Y₂O₃ and BaTiO₃, were missed by 0.4 to 0.6 J/m², and leave those figures nearly as they are. Only 16 of the listed crystals were compared, so the rest are unchecked, as are films of Sb, Bi and compounds.", "properties": {"work of adhesion": {"bar": "missed, with an error in a change of 0.73 J/m² where at most 0.45 was allowed, and 73% of signs right where 80% were needed", "least_change_taken_as_resolved": "0.8 J/m²"}}, "failed": {"a work of adhesion's change between two substrates": "an error in a change of 0.68 J/m², against a bar of 0.45 and 0.60 for predicting no change"}}, "work_of_adhesion_J_per_m2": 1.5, "work_to_part_J_per_m2": 1.5, "work_to_part_before_sides_relax_J_per_m2": 1.87, "work_to_part_by_PET_MAD_J_per_m2": 0.94, "given_back_as_sides_relax_J_per_m2": {"film": 0.08, "ceramic": 0.3}, "contact_angle_degrees": 123, "metal_surface_energy_J_per_m2": 3.24, "ceramic_surface_energy_mean_of_both_faces_J_per_m2": 1.57, "first_layer_above_highest_ceramic_atom_angstrom": 1.73, "first_layer_to_nearest_ceramic_atom": {"Ru–O": {"least_angstrom": 2.03, "mean_angstrom": 2.51, "film_atoms": 16, "film_atoms_near_the_least": 9, "near_means_within_angstrom": 0.35}, "Ru–Zr": {"least_angstrom": 2.98, "mean_angstrom": 3.17, "film_atoms": 16, "film_atoms_near_the_least": 14, "near_means_within_angstrom": 0.35}}, "in_the_top_angstrom_of_a_cell_of_the_bare_face": "4 O and 1 Zr", "area_angstrom2": 98.8, "film_principal_strains": [0.044, -0.0598], "angle_as_laid_between_film_shortest_in_plane_bond_and_face_shortest_repeat_degrees": 17.4, "k_mesh": [4, 2, 1], "electron_barrier_with_HSE06_edges_eV": 1.61, "ceramic_HSE06_gap_on_its_mesh_eV": 5.23, "barrier_range_over_the_middle_atoms_eV": 0.87, "barrier_definition": "The bulk's HSE06 conduction edge, lined up on the electrostatic potential at the slab's middle atoms, less the slab's r²SCAN+rVV10 Fermi level. The range is the span of those atoms' line-ups. That span is between single sites of a thin, relaxed slab, and isn't the mean's error. In 173 test designs the innermost atoms alone moved the mean by at most about 0.25 eV.", "bulk_HSE06_and_r2SCAN_edges_seconds_on_16_CPUs": 103, "crystals": ["ZrO₂ is indexed in P21/c, with a = 5.131 Å, b = 5.232 Å, c = 5.290 Å, β = 99.2°, as DFT relaxed it."], "structure_relaxed_by_PET_MAD": {"cell_angstrom": [[7.328, 0.0, 0.0], [1.041, 13.487, 0.0], [0.0, 0.0, 27.03]], "elements": ["O", "O", "O", "O", "O", "O", "O", "O", "Zr", "Zr", "Zr", "Zr", "Zr", "Zr", "Zr", "Zr", "O", "O", "O", "O", "O", "O", "O", "O", "O", "O", "O", "O", "O", "O", "O", "O", "Zr", "Zr", "Zr", "Zr", "Zr", "Zr", "Zr", "Zr", "O", "O", "O", "O", "O", "O", "O", "O", "O", "O", "O", "O", "O", "O", "O", "O", "Zr", "Zr", "Zr", "Zr", "Zr", "Zr", "Zr", "Zr", "O", "O", "O", "O", "O", "O", "O", "O", "Ru", "Ru", "Ru", "Ru", "Ru", "Ru", "Ru", "Ru", "Ru", "Ru", "Ru", "Ru", "Ru", "Ru", "Ru", "Ru", "Ru", "Ru", "Ru", "Ru", "Ru", "Ru", "Ru", "Ru", "Ru", "Ru", "Ru", "Ru", "Ru", "Ru", "Ru", "Ru", "Ru", "Ru", "Ru", "Ru", "Ru", "Ru", "Ru", "Ru", "Ru", "Ru", "Ru", "Ru", "Ru", "Ru", "Ru", "Ru", "Ru", "Ru", "Ru", "Ru", "Ru", "Ru", "Ru", "Ru", "Ru", "Ru", "Ru", "Ru", "Ru", "Ru", "Ru", "Ru"], "positions_angstrom": [[3.321, 3.567, 5.5], [7.505, 10.31, 5.5], [6.253, 2.902, 5.769], [3.109, 9.646, 5.769], [1.007, 5.459, 5.839], [5.191, 12.203, 5.839], [4.826, 6.27, 6.024], [1.682, 13.013, 6.024], [2.987, 5.273, 6.437], [7.171, 12.016, 6.437], [6.577, 4.881, 6.503], [3.433, 11.625, 6.503], [4.346, 2.312, 6.693], [1.203, 9.055, 6.693], [0.361, 1.599, 6.773], [4.546, 8.342, 6.773], [5.783, 0.697, 7.093], [2.639, 7.441, 7.093], [2.43, 1.574, 7.156], [6.615, 8.318, 7.156], [4.626, 4.116, 7.619], [1.482, 10.86, 7.619], [0.308, 3.471, 7.751], [4.493, 10.214, 7.751], [6.794, 5.826, 8.326], [3.65, 12.57, 8.326], [2.45, 5.175, 8.499], [6.634, 11.918, 8.499], [0.43, 0.945, 8.73], [4.614, 7.689, 8.73], [4.364, 1.859, 8.908], [1.22, 8.602, 8.908], [2.452, 0.882, 9.282], [6.636, 7.625, 9.282], [5.877, 0.402, 9.359], [2.733, 7.146, 9.359], [0.571, 4.445, 9.516], [4.755, 11.188, 9.516], [4.034, 3.972, 9.635], [0.887, 10.727, 9.618], [2.158, 2.989, 10.004], [6.334, 9.735, 10.001], [6.026, 3.967, 10.25], [2.89, 10.665, 10.201], [0.898, 6.377, 10.386], [5.061, 13.135, 10.38], [3.812, 5.765, 10.595], [8.047, 12.549, 10.522], [6.159, 1.399, 11.177], [3.007, 8.111, 11.208], [1.912, 0.745, 11.351], [6.072, 7.49, 11.31], [4.047, 3.29, 11.767], [0.9, 10.16, 11.692], [0.688, 4.099, 11.827], [4.822, 10.882, 11.8], [6.079, 3.159, 12.241], [2.911, 9.921, 12.217], [2.18, 2.631, 12.208], [6.398, 9.393, 12.164], [8.285, 13.4, 12.369], [4.179, 6.72, 12.389], [7.69, 6.231, 12.44], [4.458, 12.922, 12.425], [5.808, 5.412, 12.858], [2.532, 12.045, 12.822], [2.382, 6.067, 13.229], [6.443, 12.803, 12.96], [0.319, 1.814, 13.126], [4.586, 8.676, 13.055], [3.391, 1.273, 13.407], [7.806, 8.116, 13.092], [7.774, 7.935, 15.121], [9.762, 9.57, 15.215], [9.164, 12.074, 15.035], [8.374, 14.69, 15.119], [12.379, 8.754, 15.084], [11.731, 11.244, 15.184], [11.054, 13.844, 15.184], [10.281, 16.378, 15.259], [9.56, 18.848, 15.131], [14.438, 10.42, 15.165], [13.742, 12.909, 15.051], [12.961, 15.524, 15.051], [12.258, 17.966, 15.21], [10.436, 7.017, 15.151], [14.958, 17.146, 15.216], [14.206, 19.622, 15.037], [8.916, 6.859, 17.242], [10.947, 8.497, 17.228], [10.174, 11.055, 17.26], [9.472, 13.563, 17.185], [13.576, 7.66, 17.159], [12.905, 10.186, 17.224], [12.182, 12.724, 17.214], [11.461, 15.259, 17.288], [10.704, 17.812, 17.287], [8.194, 9.367, 17.251], [14.867, 11.903, 17.182], [14.116, 14.404, 17.163], [13.416, 16.927, 17.237], [12.697, 19.473, 17.231], [8.725, 16.104, 17.286], [15.36, 18.646, 17.232], [7.809, 7.91, 19.402], [9.772, 9.596, 19.402], [9.051, 12.124, 19.402], [8.33, 14.653, 19.402], [12.454, 8.753, 19.402], [11.734, 11.282, 19.402], [11.013, 13.81, 19.402], [10.292, 16.339, 19.402], [9.571, 18.868, 19.402], [14.417, 10.439, 19.402], [13.696, 12.967, 19.402], [12.975, 15.496, 19.402], [12.254, 18.025, 19.402], [10.492, 7.067, 19.402], [14.937, 17.182, 19.402], [14.216, 19.711, 19.402], [8.944, 6.786, 21.53], [10.906, 8.472, 21.53], [10.185, 11.001, 21.53], [9.464, 13.529, 21.53], [13.589, 7.629, 21.53], [12.868, 10.158, 21.53], [12.147, 12.686, 21.53], [11.426, 15.215, 21.53], [10.706, 17.744, 21.53], [8.223, 9.315, 21.53], [14.83, 11.844, 21.53], [14.109, 14.372, 21.53], [13.388, 16.901, 21.53], [12.668, 19.43, 21.53], [8.743, 16.058, 21.53], [15.351, 18.587, 21.53]]}, "structure_relaxed_by_DFT": {"cell_angstrom": [[7.328, 0.0, 0.0], [1.041, 13.487, 0.0], [0.0, 0.0, 27.03]], "elements": ["O", "O", "O", "O", "O", "O", "O", "O", "Zr", "Zr", "Zr", "Zr", "Zr", "Zr", "Zr", "Zr", "O", "O", "O", "O", "O", "O", "O", "O", "O", "O", "O", "O", "O", "O", "O", "O", "Zr", "Zr", "Zr", "Zr", "Zr", "Zr", "Zr", "Zr", "O", "O", "O", "O", "O", "O", "O", "O", "O", "O", "O", "O", "O", "O", "O", "O", "Zr", "Zr", "Zr", "Zr", "Zr", "Zr", "Zr", "Zr", "O", "O", "O", "O", "O", "O", "O", "O", "Ru", "Ru", "Ru", "Ru", "Ru", "Ru", "Ru", "Ru", "Ru", "Ru", "Ru", "Ru", "Ru", "Ru", "Ru", "Ru", "Ru", "Ru", "Ru", "Ru", "Ru", "Ru", "Ru", "Ru", "Ru", "Ru", "Ru", "Ru", "Ru", "Ru", "Ru", "Ru", "Ru", "Ru", "Ru", "Ru", "Ru", "Ru", "Ru", "Ru", "Ru", "Ru", "Ru", "Ru", "Ru", "Ru", "Ru", "Ru", "Ru", "Ru", "Ru", "Ru", "Ru", "Ru", "Ru", "Ru", "Ru", "Ru", "Ru", "Ru", "Ru", "Ru", "Ru", "Ru"], "positions_angstrom": [[3.321, 3.567, 5.5], [7.505, 10.31, 5.5], [6.253, 2.902, 5.769], [3.109, 9.646, 5.769], [1.007, 5.459, 5.839], [5.191, 12.203, 5.839], [4.826, 6.27, 6.024], [1.682, 13.013, 6.024], [2.987, 5.273, 6.437], [7.171, 12.016, 6.437], [6.577, 4.881, 6.503], [3.433, 11.625, 6.503], [4.346, 2.312, 6.693], [1.203, 9.055, 6.693], [0.361, 1.599, 6.773], [4.546, 8.342, 6.773], [5.783, 0.697, 7.093], [2.639, 7.441, 7.093], [2.43, 1.574, 7.156], [6.615, 8.318, 7.156], [4.626, 4.116, 7.619], [1.482, 10.86, 7.619], [0.308, 3.471, 7.751], [4.493, 10.214, 7.751], [6.794, 5.826, 8.326], [3.65, 12.57, 8.326], [2.45, 5.175, 8.499], [6.634, 11.918, 8.499], [0.43, 0.945, 8.73], [4.614, 7.689, 8.73], [4.364, 1.859, 8.908], [1.22, 8.602, 8.908], [2.452, 0.882, 9.282], [6.636, 7.625, 9.282], [5.877, 0.402, 9.359], [2.733, 7.146, 9.359], [0.571, 4.445, 9.516], [4.755, 11.188, 9.516], [4.034, 3.971, 9.646], [0.898, 10.723, 9.637], [2.154, 2.988, 9.992], [6.33, 9.739, 9.99], [6.023, 3.988, 10.226], [2.894, 10.682, 10.181], [0.902, 6.381, 10.366], [5.063, 13.14, 10.363], [3.797, 5.755, 10.588], [8.026, 12.534, 10.531], [6.185, 1.414, 11.15], [3.02, 8.117, 11.191], [1.908, 0.735, 11.336], [6.067, 7.472, 11.277], [4.058, 3.269, 11.749], [0.919, 10.1, 11.681], [0.68, 4.099, 11.797], [4.823, 10.88, 11.795], [6.092, 3.163, 12.223], [2.927, 9.914, 12.23], [2.188, 2.634, 12.211], [6.398, 9.393, 12.167], [8.289, 13.411, 12.366], [4.175, 6.719, 12.377], [7.676, 6.223, 12.404], [4.448, 12.924, 12.398], [5.789, 5.417, 12.855], [2.52, 12.041, 12.812], [2.36, 6.105, 13.19], [6.423, 12.885, 12.947], [0.319, 1.824, 13.122], [4.611, 8.648, 13.058], [3.354, 1.255, 13.398], [7.699, 8.064, 13.121], [7.77, 7.937, 15.144], [9.757, 9.584, 15.175], [9.111, 12.075, 15.023], [8.341, 14.687, 15.127], [12.37, 8.758, 15.106], [11.715, 11.253, 15.16], [11.025, 13.834, 15.194], [10.262, 16.375, 15.22], [9.55, 18.833, 15.131], [14.398, 10.418, 15.155], [13.725, 12.922, 15.064], [12.903, 15.528, 15.065], [12.234, 17.992, 15.183], [10.371, 7.058, 15.12], [14.906, 17.144, 15.192], [14.196, 19.63, 15.056], [8.918, 6.834, 17.231], [10.883, 8.514, 17.215], [10.164, 11.046, 17.219], [9.442, 13.568, 17.182], [13.558, 7.662, 17.173], [12.862, 10.204, 17.2], [12.146, 12.726, 17.203], [11.414, 15.26, 17.265], [10.693, 17.783, 17.229], [8.202, 9.37, 17.236], [14.834, 11.891, 17.173], [14.081, 14.416, 17.17], [13.374, 16.947, 17.214], [12.641, 19.492, 17.203], [8.708, 16.108, 17.249], [15.338, 18.634, 17.199], [7.784, 7.916, 19.348], [9.746, 9.602, 19.348], [9.025, 12.131, 19.348], [8.304, 14.66, 19.348], [12.429, 8.759, 19.348], [11.708, 11.288, 19.348], [10.987, 13.817, 19.348], [10.266, 16.346, 19.348], [9.545, 18.875, 19.348], [14.391, 10.445, 19.348], [13.67, 12.974, 19.348], [12.949, 15.503, 19.348], [12.228, 18.032, 19.348], [10.466, 7.074, 19.348], [14.911, 17.189, 19.348], [14.19, 19.718, 19.348], [8.918, 6.793, 21.476], [10.88, 8.478, 21.476], [10.159, 11.007, 21.476], [9.438, 13.536, 21.476], [13.563, 7.636, 21.476], [12.842, 10.164, 21.476], [12.121, 12.693, 21.476], [11.4, 15.222, 21.476], [10.68, 17.751, 21.476], [8.197, 9.321, 21.476], [14.804, 11.85, 21.476], [14.084, 14.379, 21.476], [13.363, 16.908, 21.476], [12.642, 19.437, 21.476], [8.718, 16.065, 21.476], [15.325, 18.594, 21.476]]}, "run_times": ["search of a film's placings with PET-MAD (136 atoms): 179 s on 16 vCPUs (AMD EPYC).", "r²SCAN+rVV10 relaxation of a slab, 5 runs (64 to 136 atoms): 62 to 607 s each on 16 vCPUs (AMD EPYC).", "r²SCAN+rVV10 levels of a slab (136 atoms): 82 s on 16 vCPUs (AMD EPYC)."]}